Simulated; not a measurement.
{"formula": "TiRhAuZn", "space_group": "P4mm", "property": "optical response and colour of a metal", "method": {"name": "r²SCAN", "program": "dft", "known_error": "In our tests on 21 metals, its reflectance near 633 nm missed the measured one by 4 percentage points in the median, but by 19 to 28 in copper, TiN and AuAl₂, and in an earlier test by 38 in VN."}, "notes": ["The spectrum is that of independent particles, without local fields or spin–orbit coupling. The free electrons' damping isn't calculated, but taken as 0.1 eV. The transitions between bands are smeared by 0.1 eV, and their lifetimes, which would smooth peaks and dips, are left out.", "A reflectance is a flat surface's at normal incidence, and the colour is that of its mirror reflection in daylight. They and ε are means over polarisations. The film is free-standing and has that mean ε, and the sunlight is AM1.5G. The sphere is far smaller than the wavelength, and a value for a range is a mean over photon energy. The dip is the lowest clear local minimum from 390 to 750 nm, and its place is only rough.", "r²SCAN puts the filled d bands of Au too high, so any transitions from them begin too low, in a true metal by some tenths of an eV.", "The lowest plasmon is taken as the first energy at which ε₁ rises through zero with an ε₂ under 2, or under 5 if that zero is sharp. The strongest peak of energy loss can lie far higher. Over 8 eV ε₁ often grazes zero, so the plasmon can be many eV wide, and another zero could have counted. Its energy hasn't been tested against measurement."], "structure": {"cell": {"a": 2.96, "c": 6.924}, "sites": [["Ti", "1a", 0, 0, 0], ["Rh", "1b", 0.5, 0.5, 0.2242], ["Au", "1b", 0.5, 0.5, 0.7155], ["Zn", "1a", 0, 0, 0.4577]], "relaxed_in": "r²SCAN", "starting_structure": "a calculated one from the Alexandria database"}, "values": {"unscreened_plasma_energy_of_free_electrons_eV": 4.41, "least_unscreened_plasma_energy_over_polarisations_eV": 4.31, "polarisation_of_plasmon_and_onset": "none, as they are those of the mean ε", "lowest_plasmon_eV": 11.79, "interband_onset_eV": null, "reflectance_percent": {"450 nm": 49, "550 nm": 50, "633 nm": 56, "650 nm": 57}, "permittivity_at_633_nm": {"ε1": -3.4, "ε2": 17}, "dip_in_reflectance": {"wavelength_nm": 510, "reflectance_percent": 48}, "interband_ε2": {"0.5 eV": 69, "0.75 eV": 49, "1 eV": 49, "1.25 eV": 35, "1.5 eV": 29, "2 eV": 17, "3 eV": 18, "5 eV": 9.1}, "plasmonic_quality_−ε1/ε2_at_633_nm": 0.2, "colour_CIELAB": {"L*": 76, "a*": 4, "b*": 2, "C*": 4}, "sunlight_absorbed_by_an_opaque_piece_percent": 40, "daylight_through_a_10_nm_film_percent": 27, "width_of_hyperbolic_range_eV": 0.0, "absorption_of_a_small_sphere_in_water_um2_per_um3": {"400 to 700 nm": 14, "700 to 1350 nm": 4.6}, "mean_interband_ε2_from_800_to_2500_nm": 46}, "ground_state": {"method": "r²SCAN", "program": "dft", "energy_above_hull_meV_per_atom": 85, "magnetic_order": "none"}, "notes_on_the_results": {"notes": ["The free electrons' plasma energy is 4.41 eV (4.3 across c and 4.6 along c). The mean ε₁ first rises through zero at 2.19 eV, but with an ε₂ of 16 that is too damped to count as a plasmon. The lowest zero that is sharp, or has little loss, is the plasmon at 11.79 eV.", "The mean ε₂ of the transitions between bands is already over 1 at 0.3 eV, the lowest energy that is looked at, so no onset is given. A clear window, in which it stays under 1 just above the plasmon, is looked for only where the plasmon lies under 5 eV.", "At 633 nm, by axis, ε is −0.64 + 17i across c and −8.9 + 18i along c. Depending on the polarisation, it reflects 52% across c and 63% along c, a contrast of 12 points by the unrounded values.", "The absorption of a small sphere of it in water has no strong, clear peak between 0.5 and 5 eV, but rises to 58 μm² per μm³ by 5 eV. The sphere's plasmon needs ε₁ near −3.5 and a small ε₂.", "From 3.41 eV to 4.04 eV, ε₁ is negative for one polarisation and positive for another, and that is the widest of several such stretches. But to count as hyperbolic it has to be larger in size than ε₂ in both, and no such range is 0.05 eV wide. Within that stretch it comes nearest at 3.95 eV, where ε is −1.4 + 15i across c and 1.4 + 15i along c."]}, "run_times": {"this_property": ["r²SCAN single point with independent-particle optics (4 atoms, 968 k-points, 484-point k-mesh for the optics, 61 bands, k·p interpolation between the k-points): 40 s on 4 vCPUs (Intel Xeon)."]}}